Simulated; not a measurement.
{"formula": "Tl3Ba2PaS6", "space_group": "C2/m", "property": "band gap under pressure", "method": {"name": "r²SCAN+rVV10, from cells of slightly less and more volume with the shape and atoms relaxed, at 0 K", "program": "dft", "known_error": "In our tests of r²SCAN on nine mostly stiff crystals without moments, the gap's dE/d ln V was on average 1.0 eV from the measured one and its dE/dP 7 meV per GPa, though a soft crystal's error per GPa can be many times that."}, "notes": ["The slopes leave out spin–orbit coupling, which can change them.", "The remaining notes are on the crystal's structure and ground state.", "Few compounds of Pa have been made, so a missing competing phase is likelier than usual.", "The gap in r²SCAN+rVV10 is typically 20 to 30% too narrow, by our tests.", "With spin–orbit coupling a gap in r²SCAN+rVV10 is usually too narrow, so it needn't be nearer the real one than the gap without."], "structure": {"cell": {"a": 7.651, "b": 13.155, "c": 7.567, "beta": 109.02}, "sites": [["Tl", "2a", 0, 0, 0], ["Tl", "4g", 0, 0.3357, 0], ["Ba", "4h", 0, 0.1664, 0.5], ["Pa", "2d", 0, 0.5, 0.5], ["S", "4i", 0.2868, 0, 0.7236], ["S", "8j", 0.2132, 0.3576, 0.7091]], "relaxed_in": "r²SCAN+rVV10", "starting_structure": "a calculated one from the Alexandria database"}, "values": {"gap_slope_with_pressure_meV_per_GPa": -46.9, "gap_slope_with_log_volume_eV": 1.63, "least_direct_gap_slope_with_log_volume_eV": 2.26, "hydrostatic_bulk_modulus_GPa": 34.8}, "ground_state": {"method": "r²SCAN+rVV10", "program": "dft", "energy_above_hull_meV_per_atom": 0, "band_gap_eV": 1.9, "band_gap_with_spin_orbit_eV": 1.78, "magnetic_order": "none"}, "notes_on_the_results": {"notes": ["With 2% less and more volume (steps of 0.02 in ln V), and the shape and atoms relaxed, the pressure changes by +0.73 and −0.66 GPa, which is a bulk modulus of 34.8 GPa. Each 1% of volume changes a by 0.18%, b by 0.34% and c by 0.47%, and the angles too.", "The r²SCAN+rVV10 gap changes by −33 meV when squeezed and by +32 meV when stretched, so dE/d ln V is 1.63 eV and dE/dP is −46.9 meV per GPa.", "The least direct gap changes by −47 meV when squeezed and by +44 meV when stretched, so its dE/d ln V is 2.26 eV and its dE/dP is −65.0 meV per GPa."]}, "run_times": {"this_property": ["r²SCAN+rVV10 relaxation in a fixed cell, 7 runs (12 atoms, 5×5×5 k-mesh): from 10 s (1 step) to 52 s (5 steps) on 16 vCPUs (Intel Xeon), summing to 3.4 min.", "r²SCAN+rVV10 single point with band energies, 3 runs (12 atoms, 3×3×3 k-mesh, bands at 45 k-points): 4 to 11 s each on 16 vCPUs, summing to 22 s.", "Together these used 61 vCPU-minutes."]}}